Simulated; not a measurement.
{"formula": "Mg3CdS4", "space_group": "P-43m", "property": "relaxed structure and formation energy", "method": {"name": "r²SCAN", "program": "dft", "known_error": "On compounds other than oxides and halides in our tests, it missed measured formation enthalpies by 0.06 eV per atom and volumes by 1.6% on average. Its competing phases and elements may have used any of our builds. Put on one zero, their energies agreed within 0.13 meV per atom in nine of ten, but about one magnetic run in fifty ended in another state."}, "notes": ["A learned potential took the relaxation's first steps, and DFT finished it. No distortion of lower symmetry was looked for, except any that an order of spins or orbitals brings, so the crystal may be unstable against one.", "The hull is built from a list of measured and predicted phases of these elements, in the same method. Most of those were relaxed by a learned potential and then loosely by DFT, which in a few left the potential's cell as it was.", "The formation energy is relative to hcp Mg, hcp Cd and orthorhombic S₈.", "Our list of phases has no other structure of this formula, so none was compared.", "The gap in r²SCAN is typically 20 to 30% too narrow, by our tests."], "structure": {"cell": {"a": 5.714}, "sites": [["Mg", "3c", 0, 0.5, 0.5], ["Cd", "1a", 0, 0, 0], ["S", "4e", 0.2567, 0.2567, 0.2567]], "relaxed_in": "r²SCAN", "before_relaxation": {"source": "a calculated one, made by putting other elements into a structure from the Materials Project or the Crystallography Open Database and relaxing it with the learned potential PET-OMat", "space_group": "P-43m", "cell": {"a": 5.756}, "sites": [["Mg", "3c", 0, 0.5, 0.5], ["Cd", "1a", 0, 0, 0], ["S", "4e", 0.257, 0.257, 0.257]]}}, "values": {"formation_energy_eV_per_atom": -1.436, "energy_above_hull_meV_per_atom": 24, "cohesive_energy_eV_per_atom": 3.69, "band_gap_eV": 3.29, "gap_is_direct": true, "least_direct_gap_eV": 3.29, "density_g_per_cm3": 2.79, "volume_Å3_per_atom": 23.32, "magnetic_order": "none", "dimensions_of_bonding": 3, "is_polar": false, "nearest_neighbours_Å": {"Mg–S": 2.45, "Cd–S": 2.54}, "neighbours": {"Mg": "4 S at 2.45 Å [MgS₄ tetrahedron]", "Cd": "4 S at 2.54 Å [CdS₄ tetrahedron]", "S": "3 Mg at 2.45 Å and 1 Cd at 2.54 Å"}, "lowest_mixture_of_other_formulas": [{"formula": "MgS", "space_group": "Fm-3m", "share_of_atoms": 0.75, "formation_energy_eV_per_atom": -1.677, "structure_is_from": "the Materials Project"}, {"formula": "CdS", "space_group": "P6_3mc", "share_of_atoms": 0.25, "formation_energy_eV_per_atom": -0.81, "structure_is_from": "the Materials Project"}], "energy_above_that_mixture_meV_per_atom": 24}, "notes_on_the_results": {"notes": ["Through its 4 S, Mg shares corners with 8 Mg (Mg–S–Mg 111°) and 4 Cd. Through its 4 S, Cd shares corners with 12 Mg.", "The relaxed crystal is itself among the listed phases, one built by analogy.", "No moments survive from a start with parallel spins.", "The band gap is direct, at Γ."]}, "run_times": {"relaxation_and_ground_state": ["r²SCAN single point, 2 runs (8 atoms): 5 s (256 k-points) and 8 s (54 k-points, spin-polarised) on 4 vCPUs (AMD EPYC).", "r²SCAN relaxation (8 atoms, 54 k-points, 3 steps): 4 s on 4 vCPUs (AMD EPYC).", "r²SCAN single point with band energies, 4 runs (8 atoms, 54 k-points): from 3 s to 7 s (both of those: bands at 7 k-points) on 4 vCPUs (AMD EPYC), summing to 20 s.", "Together these used 2.5 vCPU-minutes."]}}